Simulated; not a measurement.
{"material": "amorphous SiO₂/largely crystalline HfO₂ with an oxide layer of 75% Sn and 25% Nb", "family": "dipole layers between amorphous silica and largely crystalline hafnia", "design": {"dopant": "Sn", "codopant": "Nb", "share": 25}, "added_cations_1e14_per_cm2": {"Nb": 1.81, "Sn": 5.44}, "method": "Learned potentials made this structure. NEP89 quenched the two films, and PET-MAD relaxed them, and then, with every mass set to 25 u, melted the middle of the stack at 5000 K, held it at 3200 K for 4.5 ps, cooled it to 1400 K in 9 ps and then to 100 K, and relaxed it. r²SCAN at 500 eV (PAW, Γ point, dipole correction) then relaxed it for up to 12 steps, towards 0.12 eV/Å. Atoms tagged 0 stayed where the potentials put them, and those tagged 2 moved as one body. The undoped stacks' and crystalline oxides' values were calculated beforehand in the DFT code, with the same PAW files. A threshold shift is the vacuum step of a blank, which is the same stack with a layer of HfO₂, less this stack's.", "check_against_measurements": "This method missed its check: for six elements, differences between mean shifts were 0.32 V off, where 0.25 was allowed and predicting no change gives 0.44. That supports a large change's direction, and not its size. The other quantities are unchecked. No measured shift was compared for Nb. No measured shift was compared for Sn.", "limits": "There is no silicon channel, gate metal or fixed charge, and the layer was put at the interface by hand. The potentials have no explicit long-range electrostatics. PET-MAD's energies favour large dipoles more than r²SCAN's do, so it probably exaggerates differences between layers. The slab's free faces can set its gap. The melt's height is fixed by an assumed volume for each oxide, which the added thickness mostly repeats.", "note": "This is one small glass. Its step scatters from glass to glass by 0.6 to 1.2 V, depending on the layer, so only the mean of many is a prediction. A state's shares are as the DFT code divides it among the atoms, and another division would give other shares.", "zero_of_the_shifts": "The blank only adds HfO₂ to HfO₂, which should shift nothing, yet its vacuum step lies 0.26 ± 0.05 V from that of the stack with no layer, for an unknown cause. So the zero of these shifts is unsure by about that much, and those from the blank were mostly more negative than the measured ones. This layer's mean shift is negative from the blank and positive from the stack with no layer, so the calculation doesn't show which way it moves a threshold.", "threshold_shift_of_all_cells_V": {"mean": -0.129, "standard_error": 0.076, "cells": 112, "mean_from_the_stack_with_no_layer": 0.129}, "r2SCAN": {"vacuum_step_hafnia_less_silica_eV": -0.955, "slab_gap_eV": 2.961, "highest_filled_state_shares": {"Si": 0.0, "O": 0.95, "Hf": 0.05, "Nb": 0.0, "Sn": 0.0}, "lowest_empty_state_shares": {"Si": 0.02, "O": 0.59, "Hf": 0.05, "Nb": 0.01, "Sn": 0.33}, "threshold_shift_V": -1.02, "largest_force_left_eV_per_angstrom": 0.104, "dopants": {"Nb": {"effective_coordination_number": 3.89, "oxygen_bond_angstrom": 1.888, "share_of_its_oxygens_on_Si": 0.11, "share_of_its_oxygens_on_Hf": 0.44}, "Sn": {"effective_coordination_number": 4.7, "oxygen_bond_angstrom": 2.016, "share_of_its_oxygens_on_Si": 0.33, "share_of_its_oxygens_on_Hf": 0.46}}, "Si_O_Si_bridges": 45, "oxygens_on_one_Si": 6, "O_O_bonds": 0}, "structure_from_the_learned_potentials": {"cell_angstrom": [10.5, 10.5, 30.0], "elements": "Si Si O O O Si O Si Si O O Si O O Si O O O O O O Si O O Si Si Si Si O O O Si O O O O Si O Si O O O O O Si O O O Si O O Si O Si O O Si O O O Si O Si O O O O O Si O Si O O O O Hf O Hf O Hf O O Hf O Hf Hf O O Hf O O O Hf O Hf O Hf O O O Hf O Hf O Hf Hf O Hf O O O O O O O O O O O O Hf O O O O Hf Hf O O Hf O O O Hf Hf Hf O Hf O O Hf O O O O O O O O Nb O O Sn O Sn O Sn O Nb O Sn Sn O Sn O O O O O", "tags": "0110110001000111101101101011110110011101111111001001001110100000110001002121111122221222211212122111112211122121112121212212121212222122211122111111111111111111111111111", "positions_angstrom": [[5.265, 9.789, 6.544], [7.61, 5.738, 9.58], [4.488, 3.942, 10.942], [4.364, 3.748, 6.949], [0.945, 5.737, 11.142], [3.784, 3.533, 12.406], [2.082, 4.79, 7.6], [4.171, 7.804, 8.557], [0.012, 1.104, 7.271], [4.193, 9.757, 12.173], [4.382, 6.175, 8.277], [0.307, 8.926, 6.279], [2.952, 1.602, 7.754], [0.625, 1.645, 13.332], [9.457, 8.608, 11.676], [6.993, 9.023, 14.912], [6.921, 5.551, 12.744], [5.263, 8.869, 7.922], [8.746, 5.385, 10.7], [2.944, 6.044, 15.751], [6.665, 4.502, 9.07], [4.09, 8.141, 11.724], [1.805, 2.931, 9.486], [0.81, 10.486, 6.383], [0.435, 0.045, 13.261], [8.231, 9.89, 6.516], [1.323, 6.736, 12.379], [6.87, 6.991, 12.004], [10.3, 3.432, 11.523], [3.716, 1.868, 12.388], [0.596, 0.721, 8.769], [7.143, 1.942, 12.599], [10.2, 3.873, 14.198], [3.448, 6.298, 5.908], [4.139, 8.991, 5.618], [8.132, 7.921, 12.331], [3.085, 0.478, 11.851], [6.728, 2.703, 11.204], [2.056, 1.378, 9.087], [2.865, 7.266, 12.232], [9.313, 8.41, 10.076], [9.278, 9.318, 17.109], [6.653, 6.759, 10.415], [6.804, 2.978, 13.894], [10.252, 4.764, 10.657], [6.427, 0.547, 12.81], [1.498, 8.148, 5.488], [10.365, 4.466, 9.076], [10.081, 2.819, 12.999], [6.758, 9.815, 5.858], [2.825, 8.132, 7.699], [5.795, 3.413, 10.052], [8.307, 6.558, 8.369], [2.994, 7.885, 6.091], [4.086, 8.1, 10.125], [2.833, 0.576, 10.251], [6.283, 4.558, 13.819], [8.932, 0.849, 6.908], [9.691, 10.098, 12.28], [9.318, 9.075, 5.59], [3.603, 5.219, 7.169], [0.397, 2.699, 7.16], [4.455, 2.186, 7.556], [5.073, 0.924, 6.718], [8.713, 1.978, 12.805], [2.355, 4.026, 12.933], [5.297, 2.321, 8.955], [10.45, 8.149, 7.698], [1.056, 3.74, 8.269], [5.487, 7.732, 12.462], [9.045, 8.014, 8.527], [8.076, 9.159, 7.949], [2.06, 5.745, 24.452], [0.48, 9.942, 18.818], [9.056, 5.745, 24.448], [9.151, 8.567, 19.168], [7.288, 7.544, 18.81], [3.731, 5.815, 20.351], [1.801, 3.691, 16.401], [7.311, 0.878, 20.352], [9.049, 2.935, 24.508], [2.055, 0.494, 24.458], [0.307, 1.786, 24.086], [0.311, 0.533, 22.502], [9.102, 3.406, 19.05], [9.062, 9.624, 22.988], [9.061, 0.496, 24.46], [0.306, 3.259, 22.7], [3.808, 7.034, 24.084], [4.111, 8.484, 14.841], [0.354, 7.436, 18.892], [5.558, 8.184, 24.511], [7.254, 6.12, 20.458], [5.553, 0.494, 24.444], [2.081, 8.558, 19.225], [7.316, 0.527, 22.502], [2.059, 4.372, 22.981], [9.016, 4.621, 20.75], [2.047, 4.705, 20.954], [2.04, 1.958, 20.211], [5.446, 3.361, 18.998], [5.638, 9.869, 20.811], [9.053, 4.37, 22.982], [7.294, 5.781, 22.502], [0.386, 5.916, 20.367], [3.709, 0.871, 20.416], [0.435, 4.534, 18.88], [5.551, 4.374, 22.985], [2.06, 2.936, 24.509], [5.451, 7.13, 20.558], [2.058, 8.187, 24.51], [7.334, 10.035, 18.764], [2.027, 9.91, 20.863], [8.0, 1.106, 15.955], [7.312, 8.505, 22.699], [9.081, 1.924, 20.62], [5.553, 5.742, 24.463], [9.095, 9.873, 20.745], [3.796, 0.525, 22.497], [7.098, 4.949, 18.828], [5.559, 9.616, 22.981], [5.55, 2.935, 24.509], [5.681, 3.439, 16.993], [3.809, 8.501, 22.691], [8.645, 6.79, 16.703], [3.803, 1.785, 24.078], [1.896, 3.113, 18.249], [3.805, 3.249, 22.683], [5.528, 4.604, 20.804], [7.307, 7.034, 24.086], [0.311, 8.505, 22.689], [0.312, 5.782, 22.497], [7.3, 3.255, 22.69], [0.306, 0.853, 20.319], [0.311, 7.038, 24.08], [2.06, 9.622, 22.983], [3.812, 5.778, 22.5], [5.536, 8.65, 19.2], [7.319, 2.31, 18.863], [9.052, 7.114, 20.609], [7.304, 1.788, 24.08], [9.063, 8.184, 24.512], [5.381, 9.461, 17.19], [3.731, 9.938, 18.991], [8.57, 4.021, 17.05], [5.585, 6.742, 16.718], [5.466, 1.899, 20.516], [1.033, 6.287, 13.875], [0.056, 2.068, 18.569], [3.833, 7.444, 16.37], [4.667, 0.814, 15.263], [0.335, 7.961, 12.139], [7.398, 9.862, 16.637], [1.856, 10.22, 12.536], [3.842, 0.383, 17.027], [6.889, 4.958, 15.245], [7.284, 2.874, 16.074], [3.948, 1.913, 18.398], [7.274, 5.817, 17.026], [2.152, 7.138, 20.617], [1.539, 4.61, 14.72], [5.421, 9.874, 14.094], [3.618, 4.41, 18.879], [0.615, 10.043, 16.671], [3.791, 7.398, 18.584], [2.297, 8.836, 17.004], [0.33, 9.911, 14.732], [1.936, 1.033, 16.96], [4.735, 4.281, 13.525]]}, "structure_after_r2SCAN": {"cell_angstrom": [10.5, 10.5, 30.0], "elements": "Si Si O O O Si O Si Si O O Si O O Si O O O O O O Si O O Si Si Si Si O O O Si O O O O Si O Si O O O O O Si O O O Si O O Si O Si O O Si O O O Si O Si O O O O O Si O Si O O O O Hf O Hf O Hf O O Hf O Hf Hf O O Hf O O O Hf O Hf O Hf O O O Hf O Hf O Hf Hf O Hf O O O O O O O O O O O O Hf O O O O Hf Hf O O Hf O O O Hf Hf Hf O Hf O O Hf O O O O O O O O Nb O O Sn O Sn O Sn O Nb O Sn Sn O Sn O O O O O", "tags": "0110110001000111101101101011110110011101111111001001001110100000110001002121111122221222211212122111112211122121112121212212121212222122211122111111111111111111111111111", "positions_angstrom": [[5.265, 9.789, 6.544], [7.588, 5.749, 9.565], [4.446, 3.979, 10.875], [4.364, 3.748, 6.949], [0.84, 5.798, 11.133], [3.699, 3.587, 12.323], [2.082, 4.79, 7.6], [4.171, 7.804, 8.557], [0.012, 1.104, 7.271], [4.1, 9.778, 12.154], [4.382, 6.175, 8.277], [0.307, 8.926, 6.279], [2.952, 1.602, 7.754], [0.491, 1.672, 13.402], [9.396, 8.652, 11.651], [6.928, 8.985, 14.75], [6.826, 5.561, 12.63], [5.263, 8.869, 7.922], [8.697, 5.368, 10.692], [2.869, 5.989, 15.615], [6.665, 4.502, 9.07], [4.017, 8.163, 11.701], [1.805, 2.929, 9.487], [0.81, 10.486, 6.383], [0.336, 0.086, 13.172], [8.231, 9.89, 6.516], [1.239, 6.802, 12.351], [6.816, 7.024, 11.944], [10.269, 3.411, 11.487], [3.676, 1.922, 12.332], [0.596, 0.721, 8.769], [7.056, 1.946, 12.539], [10.105, 3.971, 14.12], [3.448, 6.298, 5.908], [4.139, 8.991, 5.618], [8.086, 7.934, 12.297], [3.048, 0.531, 11.806], [6.692, 2.722, 11.153], [2.056, 1.378, 9.087], [2.796, 7.28, 12.187], [9.293, 8.408, 10.064], [9.172, 9.28, 16.904], [6.629, 6.806, 10.351], [6.594, 2.972, 13.79], [10.205, 4.763, 10.65], [6.381, 0.526, 12.695], [1.498, 8.148, 5.488], [10.365, 4.466, 9.076], [9.992, 2.859, 12.981], [6.758, 9.815, 5.858], [2.825, 8.132, 7.699], [5.767, 3.438, 10.023], [8.307, 6.558, 8.369], [2.994, 7.885, 6.091], [4.044, 8.125, 10.108], [2.877, 0.574, 10.202], [6.168, 4.584, 13.71], [8.932, 0.849, 6.908], [9.591, 10.175, 12.174], [9.318, 9.075, 5.59], [3.603, 5.219, 7.169], [0.397, 2.699, 7.16], [4.455, 2.186, 7.556], [5.073, 0.924, 6.718], [8.609, 2.052, 12.812], [2.253, 4.049, 12.824], [5.297, 2.321, 8.955], [10.45, 8.149, 7.698], [1.056, 3.74, 8.269], [5.442, 7.783, 12.4], [9.045, 8.014, 8.527], [8.076, 9.159, 7.949], [1.922, 5.686, 24.225], [0.367, 9.878, 18.606], [8.918, 5.686, 24.221], [9.033, 8.488, 18.952], [7.156, 7.464, 18.584], [3.599, 5.756, 20.138], [1.713, 3.632, 16.238], [7.18, 0.822, 20.136], [8.911, 2.876, 24.281], [1.917, 0.435, 24.231], [0.169, 1.727, 23.859], [0.173, 0.474, 22.275], [8.984, 3.336, 18.837], [8.924, 9.565, 22.761], [8.923, 0.437, 24.232], [0.168, 3.2, 22.472], [3.67, 6.975, 23.857], [4.041, 8.441, 14.665], [0.24, 7.372, 18.681], [5.419, 8.125, 24.284], [7.121, 6.056, 20.244], [5.415, 0.435, 24.217], [1.958, 8.493, 19.024], [7.178, 0.468, 22.275], [1.921, 4.313, 22.754], [8.878, 4.559, 20.522], [1.912, 4.633, 20.714], [1.919, 1.882, 20.007], [5.314, 3.306, 18.794], [5.5, 9.814, 20.584], [8.915, 4.311, 22.755], [7.156, 5.722, 22.275], [0.256, 5.85, 20.143], [3.594, 0.804, 20.21], [0.293, 4.471, 18.661], [5.413, 4.315, 22.758], [1.922, 2.878, 24.282], [5.326, 7.08, 20.352], [1.92, 8.128, 24.283], [7.222, 9.955, 18.564], [1.896, 9.843, 20.643], [7.809, 1.075, 15.748], [7.174, 8.446, 22.472], [8.94, 1.86, 20.395], [5.415, 5.683, 24.236], [8.981, 9.805, 20.522], [3.658, 0.466, 22.27], [6.956, 4.876, 18.62], [5.42, 9.557, 22.754], [5.412, 2.876, 24.282], [5.485, 3.393, 16.782], [3.671, 8.442, 22.464], [8.624, 6.738, 16.586], [3.665, 1.726, 23.851], [1.781, 3.052, 18.076], [3.667, 3.19, 22.456], [5.396, 4.55, 20.578], [7.169, 6.975, 23.859], [0.173, 8.446, 22.462], [0.174, 5.723, 22.27], [7.162, 3.196, 22.462], [0.177, 0.789, 20.113], [0.173, 6.979, 23.853], [1.921, 9.564, 22.756], [3.674, 5.719, 22.273], [5.405, 8.579, 18.993], [7.18, 2.225, 18.612], [8.92, 7.052, 20.381], [7.165, 1.729, 23.853], [8.925, 8.125, 24.284], [5.263, 9.432, 16.994], [3.605, 9.876, 18.777], [8.447, 3.961, 16.866], [5.516, 6.751, 16.525], [5.346, 1.846, 20.31], [0.944, 6.348, 13.84], [-0.064, 1.995, 18.365], [3.757, 7.41, 16.195], [4.539, 0.784, 15.093], [0.295, 8.065, 12.132], [7.298, 9.826, 16.47], [1.756, 10.341, 12.421], [3.712, 0.326, 16.834], [6.808, 4.966, 15.114], [7.115, 2.844, 15.936], [3.83, 1.844, 18.204], [7.207, 5.825, 16.874], [2.026, 7.074, 20.405], [1.464, 4.644, 14.616], [5.359, 9.854, 13.97], [3.492, 4.347, 18.676], [0.518, 9.991, 16.498], [3.677, 7.338, 18.383], [2.196, 8.793, 16.801], [0.247, 9.823, 14.578], [1.821, 0.99, 16.76], [4.608, 4.39, 13.432]]}, "run_times": ["melt and quench of 2 cells with the learned potential PET-MAD, 64 runs (169 atoms): 3,264 to 5,570 s each on 4 vCPUs (AMD EPYC, Intel Xeon).", "r²SCAN relaxation, 126 runs (169 atoms): 157 to 1,310 s each on 16 vCPUs (AMD EPYC, Intel Xeon).", "HSE06 single point, 3 runs (169 atoms): 434 to 859 s each on 16 vCPUs (AMD EPYC, Intel Xeon)."]}